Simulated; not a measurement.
{"formula": "Ba2Sn3Bi2", "space_group": "C2/m", "property": "Bader charges", "method": {"name": "r²SCAN+rVV10, with Bader's analysis of the density", "program": "our DFT code", "known_error": "In our tests on over 100 crystals, our DFT code's and VASP's mean charges of an element differed by 0.01 e in the median, and by about 0.3 e at most, in perchlorates, where our DFT code's match a calculation with all the electrons."}, "notes": ["Sites are numbered by element in the order of the structure's list, and are given only where an element's atoms differ by 0.05 e or more.", "A Bader charge is not an oxidation state: in a salt it's usually smaller, and in an alloy it also counts how the atoms share the space.", "Our own script averages the atoms' charges, and gives any maximum of the density on a bond between two like atoms of a non-metal or metalloid to those atoms.", "Electrons between the atoms, as in an electride, count as an atom's unless the density has a maximum there.", "The values leave out spin–orbit coupling."], "values": {"mean_charges_e": {"Ba": 1.24, "Sn": -0.35, "Bi": -0.71}, "charges_of_unlike_sites_e": {"Sn1": -0.55, "Sn2": -0.25}, "mean_basin_volumes_Å3": {"Ba": 29.8, "Sn": 34.2, "Bi": 39.8}}, "structure": {"cell": {"a": 12.193, "b": 5.445, "c": 7.473, "beta": 102.65}, "sites": [["Ba", "4i", 0.3489, 0, 0.2323], ["Sn", "2a", 0, 0, 0], ["Sn", "4i", 0.0992, 0, 0.4183], ["Bi", "4i", 0.3599, 0, 0.753]], "relaxed_in": "r²SCAN+rVV10", "starting_structure": "a calculated one from the Alexandria database"}, "ground_state": {"method": "r²SCAN+rVV10", "program": "our DFT code", "energy_above_hull_meV_per_atom": 94, "magnetic_order": "none"}, "run_times": {"this_property": ["Our DFT code, r²SCAN+rVV10 single point with Bader charges (7 atoms, 392 k-points): 20 s on 16 vCPUs (AMD EPYC)."]}}